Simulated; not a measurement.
{"formula": "Dy2S3", "space_group": "Pnma", "property": "orbital make-up of the electronic states", "method": {"name": "r²SCAN, with Löwdin's projections of the states", "program": "our DFT code", "known_error": "In our tests on 61 crystals, our DFT code and VASP agreed within 0.05 eV on a centre and 1 point on a share nine times in ten, but another choice of orbitals often changes a share by 10 to 60% of itself, and typically moves a centre by 0.1 eV, or by 0.3 for an early metal's d and 0.7 for a metal's p."}, "notes": ["Our DFT code projects the states on free atoms' orbitals, made orthogonal by Löwdin's method, and our own script averages over energy, so counts and shares are approximate.", "A shell's centre is the mean energy of the middle 80% of its filled states, over all its element's atoms, and its marks are the means around their 10% and 90% points. Its count includes its share of the bonds, so a formally empty shell has one too.", "Energies are from the valence-band top, and states are counted down to −17 eV. A shell may have gaps between its marks, so its centre is a mean and needn't be a level. Weight in a distant band can pull a mark far out, and the centre too.", "The shares of the highest filled and the lowest empty state are means over any states that are degenerate with them. Those within 0.3 eV can differ, since a flatter band nearby can outweigh that state.", "The rest of the states lies in shells that aren't named, such as most elements' outer s, or in no orbital, as between the atoms. Most metals' empty p shells aren't projected on, so their neighbours' counts and shares take in part of that weight.", "The d shell of Dy is wide enough to take in part of the neighbours' states, so its weight in the filled states can be too high.", "The remaining notes are on the crystal's structure and ground state.", "A real form can lie above another if it is made at high pressure or temperature. DFT can also misrank two forms, as r²SCAN puts rutile above anatase, and hcp Co above bcc.", "Dy is calculated as trivalent, with its 4f electrons held in the core, so their moment and levels are left out. Its PAW file is pslibrary's, regenerated with an added f projector that was set by agreement with VASP."], "caution": "The crystal's structure or ground state is in some doubt; see the notes after the results.", "structure": {"cell": {"a": 7.303, "b": 3.876, "c": 15.158}, "sites": [["Dy", "4c", 0.1392, 0.25, 0.2049], ["Dy", "4c", 0.2661, 0.25, 0.9575], ["S", "4c", 0.0105, 0.25, 0.3927], ["S", "4c", 0.1521, 0.25, 0.7816], ["S", "4c", 0.377, 0.25, 0.5679]], "relaxed_in": "r²SCAN", "starting_structure": "a measured one from the Crystallography Open Database"}, "values": {"filled_shells": {"Dy 5d": {"electrons_per_atom": 1.8, "centre_eV": null, "lower_mark_eV": null, "upper_mark_eV": -1.1}, "S 3p": {"electrons_per_atom": 4.7, "centre_eV": -2.31, "lower_mark_eV": -4.0, "upper_mark_eV": -0.7}}, "shares_within_0.3_eV_of_the_valence_band_top_percent": {"S 3p": 91, "Dy 5d": 7, "the rest": 2}, "shares_within_0.3_eV_of_the_conduction_band_bottom_percent": {"Dy 5d": 82, "S 3p": 9, "the rest": 10}, "shares_of_the_highest_filled_state_percent": {"S 3p": 92, "Dy 5d": 6, "the rest": 2}, "shares_of_the_lowest_empty_state_percent": {"Dy 5d": 84, "S 3p": 6, "the rest": 10}}, "ground_state": {"method": "r²SCAN", "program": "our DFT code", "energy_above_hull_meV_per_atom": 13, "magnetic_order_without_4f_moments": "none"}, "notes_on_the_results": {"notes": ["Part of Dy 5d lies far down, among the s bands, which pull its lower mark down to −11.9 eV, and can pull its centre too, which comes out at −3.68 eV, so neither is given as a value.", "The remaining notes are on the crystal's structure and ground state.", "The crystal lies 13 meV per atom above another structure of this formula, one built by analogy with a form of Tm₂S₃, in space group Ia-3.", "At its size, the gap in r²SCAN is typically 20 to 40% too narrow, by our tests, and can be under half the real one."]}, "run_times": {"this_property": ["Our DFT code, r²SCAN single point with density of states (20 atoms, 84 k-points, 448-point k-mesh for the density of states): 51 s on 16 vCPUs (AMD EPYC)."]}}